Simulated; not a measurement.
{"material": "amorphous SiO₂/largely crystalline HfO₂ with an oxide layer of 75% B and 25% Li", "family": "dipole layers between amorphous silica and largely crystalline hafnia", "design": {"dopant": "Li", "codopant": "B", "share": 75}, "added_cations_1e14_per_cm2": {"B": 5.44, "Li": 1.81}, "method": "Learned potentials made this structure. NEP89 quenched the two films, and PET-MAD relaxed them, and then, with every mass set to 25 u, melted the middle of the stack at 5000 K, held it at 3200 K for 4.5 ps, cooled it to 1400 K in 9 ps and then to 100 K, and relaxed it. r²SCAN at 500 eV (PAW, Γ point, dipole correction) then relaxed it for up to 12 steps, towards 0.12 eV/Å. Atoms tagged 0 stayed where the potentials put them, and those tagged 2 moved as one body. The undoped stacks' and crystalline oxides' values were calculated beforehand in the DFT code, with the same PAW files. A threshold shift is the vacuum step of a blank, which is the same stack with a layer of HfO₂, less this stack's.", "check_against_measurements": "This method missed its check: for six elements, differences between mean shifts were 0.32 V off, where 0.25 was allowed and predicting no change gives 0.44. That supports a large change's direction, and not its size. The other quantities are unchecked. No measured shift was compared for B. No measured shift was compared for Li.", "limits": "There is no silicon channel, gate metal or fixed charge, and the layer was put at the interface by hand. The potentials have no explicit long-range electrostatics. PET-MAD's energies favour large dipoles more than r²SCAN's do, so it probably exaggerates differences between layers. The slab's free faces can set its gap. The melt's height is fixed by an assumed volume for each oxide, which the added thickness mostly repeats.", "note": "This is one small glass. Its step scatters from glass to glass by 0.6 to 1.2 V, depending on the layer, so only the mean of many is a prediction. A state's shares are as the DFT code divides it among the atoms, and another division would give other shares.", "zero_of_the_shifts": "The blank only adds HfO₂ to HfO₂, which should shift nothing, yet its vacuum step lies 0.26 ± 0.05 V from that of the stack with no layer, for an unknown cause. So the zero of these shifts is unsure by about that much, and those from the blank were mostly more negative than the measured ones.", "threshold_shift_of_all_cells_V": {"mean": -0.619, "standard_error": 0.096, "cells": 128, "mean_from_the_stack_with_no_layer": -0.355}, "r2SCAN": {"vacuum_step_hafnia_less_silica_eV": -1.142, "slab_gap_eV": 4.162, "highest_filled_state_shares": {"O": 0.95, "Si": 0.0, "Hf": 0.05, "B": 0.0, "Li": 0.0}, "lowest_empty_state_shares": {"O": 0.39, "Si": 0.0, "Hf": 0.61, "B": 0.01, "Li": 0.0}, "threshold_shift_V": -0.148, "largest_force_left_eV_per_angstrom": 0.078, "dopants": {"B": {"effective_coordination_number": 3.09, "oxygen_bond_angstrom": 1.391, "share_of_its_oxygens_on_Si": 0.37, "share_of_its_oxygens_on_Hf": 0.74}, "Li": {"effective_coordination_number": 3.3, "oxygen_bond_angstrom": 1.942, "share_of_its_oxygens_on_Si": 0.86, "share_of_its_oxygens_on_Hf": 0.43}}, "Si_O_Si_bridges": 43, "oxygens_on_one_Si": 10, "O_O_bonds": 0}, "structure_from_the_learned_potentials": {"cell_angstrom": [10.5, 10.5, 28.0], "elements": "O Si O Si O O O Si Si Si Si O O O O O O O Si O O O O O O O O Si Si O O O Si Si Si Si O O O O O Si O Si Si O O Si O O O Si Si Si O O Si O O O O O O O O O O Si Si O O Si O O O Hf Hf O O O O Hf Hf O O Hf O O O Hf Hf O Hf O O O O O O Hf Hf Hf O Hf Hf O O O O O O O O O Hf Hf Hf O O O O Hf Hf O O O Hf O O Hf O Hf Hf O Hf O O O O Hf O O O O O O O O B B O O O B O Li B B Li O B O", "tags": "000111001000100001110011001000101100001100001110000111111100111110111110122111221122221221111121112222111211111111122221222222111121212122122222111111111111111111", "positions_angstrom": [[5.39, 8.342, 5.762], [2.246, 3.444, 5.845], [2.34, 6.485, 7.83], [3.406, 8.924, 10.908], [8.879, 4.598, 10.581], [6.752, 9.844, 14.996], [1.194, 2.421, 5.128], [0.856, 8.887, 6.344], [7.91, 3.523, 9.673], [4.861, 2.137, 6.46], [2.404, 6.354, 6.2], [0.125, 1.775, 7.453], [0.057, 0.041, 9.75], [1.341, 10.381, 5.906], [5.27, 7.155, 8.077], [6.27, 3.005, 6.472], [5.158, 4.375, 8.32], [3.698, 3.697, 10.299], [1.198, 0.734, 10.672], [9.053, 8.043, 12.115], [3.773, 2.955, 5.553], [7.704, 4.504, 8.356], [10.386, 1.563, 14.6], [3.345, 5.666, 12.246], [3.962, 6.274, 5.832], [1.108, 8.76, 7.941], [2.367, 7.855, 10.164], [6.443, 4.4, 7.325], [5.823, 9.786, 6.375], [7.312, 9.922, 5.786], [8.35, 0.661, 13.213], [1.628, 7.661, 5.605], [10.184, 8.087, 13.39], [4.558, 1.45, 14.438], [0.986, 2.712, 8.433], [5.941, 8.342, 8.933], [6.418, 5.698, 6.333], [5.719, 9.681, 8.004], [10.473, 9.662, 13.624], [1.018, 7.286, 13.169], [4.353, 1.982, 8.011], [0.433, 1.247, 5.949], [5.031, 0.62, 5.902], [8.786, 10.09, 6.339], [9.986, 0.655, 13.314], [4.78, 8.798, 10.072], [7.215, 8.0, 9.917], [1.553, 7.498, 8.843], [9.752, 8.802, 6.076], [9.444, 0.815, 5.487], [1.853, 4.984, 5.51], [2.758, 4.364, 11.501], [10.428, 5.096, 10.096], [7.849, 8.8, 11.254], [0.363, 1.166, 12.032], [2.528, 10.324, 10.882], [6.897, 10.451, 13.464], [6.337, 2.982, 10.015], [0.121, 3.906, 9.08], [8.699, 10.322, 7.954], [8.211, 10.219, 10.565], [2.982, 1.545, 14.068], [2.052, 3.665, 14.694], [0.23, 6.595, 9.441], [1.641, 1.977, 9.72], [2.088, 3.343, 7.444], [1.232, 4.929, 11.084], [9.032, 0.473, 9.403], [4.822, 3.136, 9.257], [8.683, 2.075, 9.497], [5.667, 1.014, 13.314], [5.295, 6.881, 6.475], [7.698, 6.027, 17.873], [7.756, 0.447, 22.868], [7.427, 9.197, 21.055], [4.175, 5.409, 18.958], [3.607, 7.076, 13.892], [0.409, 1.777, 16.89], [10.196, 0.452, 22.817], [4.899, 9.204, 20.858], [0.742, 7.445, 19.123], [3.155, 4.545, 16.07], [1.065, 3.947, 21.343], [2.504, 3.946, 22.87], [4.946, 7.452, 22.817], [8.901, 5.697, 22.443], [8.71, 7.45, 19.299], [7.755, 3.947, 22.872], [2.178, 2.197, 21.056], [9.787, 9.177, 18.689], [6.915, 4.123, 17.306], [3.56, 8.431, 12.412], [2.232, 0.728, 17.45], [3.438, 3.726, 19.463], [2.505, 0.446, 22.87], [8.798, 3.77, 18.116], [6.078, 0.32, 19.169], [0.86, 0.427, 19.02], [7.428, 2.199, 21.056], [3.65, 5.697, 22.445], [3.651, 9.196, 22.443], [6.315, 3.949, 21.345], [9.511, 7.642, 14.912], [9.824, 5.623, 18.694], [2.021, 7.408, 17.443], [2.177, 9.197, 21.055], [4.626, 5.307, 14.611], [3.6, 7.435, 18.809], [6.268, 7.518, 19.164], [8.654, 1.402, 16.286], [0.512, 3.984, 19.225], [6.249, 2.205, 17.356], [3.236, 2.441, 17.145], [3.569, 0.568, 18.945], [4.669, 2.316, 18.754], [1.064, 0.447, 21.344], [8.901, 2.198, 22.445], [10.196, 3.953, 22.814], [10.15, 2.204, 20.859], [0.316, 8.631, 16.77], [7.756, 7.447, 22.869], [1.065, 7.448, 21.342], [8.901, 9.197, 22.444], [2.505, 7.446, 22.868], [10.149, 9.206, 20.858], [10.149, 5.706, 20.858], [4.571, 9.252, 18.703], [6.787, 4.425, 15.308], [8.319, 9.09, 17.344], [7.269, 0.325, 17.432], [2.178, 5.696, 21.055], [9.993, 2.237, 18.733], [6.315, 7.447, 21.344], [10.338, 6.37, 16.837], [6.314, 0.447, 21.343], [2.415, 5.401, 17.748], [7.428, 5.696, 21.057], [10.196, 7.452, 22.814], [6.042, 4.026, 19.245], [3.65, 2.196, 22.445], [4.9, 2.203, 20.861], [4.945, 3.951, 22.816], [4.946, 0.449, 22.816], [4.899, 5.706, 20.86], [2.481, 3.075, 12.42], [8.784, 0.562, 18.868], [4.721, 8.381, 14.948], [2.862, 9.31, 17.306], [5.537, 4.281, 14.837], [7.484, 7.077, 18.731], [4.561, 0.29, 15.56], [5.672, 9.359, 17.02], [2.55, 6.595, 15.564], [2.445, 2.786, 13.744], [4.911, 4.805, 17.179], [1.768, 6.727, 11.654], [10.172, 7.552, 16.13], [5.291, 9.508, 15.58], [7.718, 8.307, 15.711], [6.76, 9.212, 12.402], [9.925, 1.569, 15.888], [4.901, 3.018, 14.845]]}, "structure_after_r2SCAN": {"cell_angstrom": [10.5, 10.5, 28.0], "elements": "O Si O Si O O O Si Si Si Si O O O O O O O Si O O O O O O O O Si Si O O O Si Si Si Si O O O O O Si O Si Si O O Si O O O Si Si Si O O Si O O O O O O O O O O Si Si O O Si O O O Hf Hf O O O O Hf Hf O O Hf O O O Hf Hf O Hf O O O O O O Hf Hf Hf O Hf Hf O O O O O O O O O Hf Hf Hf O O O O Hf Hf O O O Hf O O Hf O Hf Hf O Hf O O O O Hf O O O O O O O O B B O O O B O Li B B Li O B O", "tags": "000111001000100001110011001000101100001100001110000111111100111110111110122111221122221221111121112222111211111111122221222222111121212122122222111111111111111111", "positions_angstrom": [[5.39, 8.342, 5.762], [2.246, 3.444, 5.845], [2.34, 6.485, 7.83], [3.438, 8.883, 10.898], [8.886, 4.582, 10.582], [6.917, 9.956, 14.841], [1.194, 2.421, 5.128], [0.856, 8.887, 6.344], [7.932, 3.51, 9.662], [4.861, 2.137, 6.46], [2.404, 6.354, 6.2], [0.125, 1.775, 7.453], [0.11, 0.008, 9.66], [1.341, 10.381, 5.906], [5.27, 7.155, 8.077], [6.27, 3.005, 6.472], [5.158, 4.375, 8.32], [3.708, 3.623, 10.24], [1.248, 0.68, 10.595], [8.971, 7.843, 11.952], [3.773, 2.955, 5.553], [7.704, 4.504, 8.356], [10.416, 1.521, 14.373], [3.423, 5.542, 12.141], [3.962, 6.274, 5.832], [1.108, 8.76, 7.941], [2.416, 7.832, 10.132], [6.443, 4.4, 7.325], [5.823, 9.786, 6.375], [7.312, 9.922, 5.786], [8.29, 0.842, 12.983], [1.628, 7.661, 5.605], [10.064, 7.971, 13.221], [4.523, 1.247, 14.245], [0.986, 2.712, 8.433], [5.941, 8.342, 8.933], [6.418, 5.698, 6.333], [5.719, 9.681, 8.004], [10.127, 9.577, 13.504], [0.917, 7.278, 12.956], [4.353, 1.982, 8.011], [0.433, 1.247, 5.949], [5.031, 0.62, 5.902], [8.786, 10.09, 6.339], [9.905, 0.617, 13.137], [4.83, 8.795, 10.093], [7.241, 7.956, 9.826], [1.553, 7.498, 8.843], [9.752, 8.802, 6.076], [9.444, 0.815, 5.487], [1.853, 4.984, 5.51], [2.765, 4.262, 11.426], [10.436, 5.089, 10.109], [7.866, 8.73, 11.151], [0.38, 1.07, 11.925], [2.578, 10.288, 10.851], [6.938, 10.487, 13.274], [6.361, 2.957, 9.985], [0.121, 3.906, 9.08], [8.699, 10.322, 7.954], [8.289, 10.158, 10.531], [2.935, 1.344, 13.929], [2.076, 3.498, 14.538], [0.247, 6.586, 9.453], [1.669, 1.953, 9.684], [2.088, 3.343, 7.444], [1.251, 4.874, 11.074], [9.076, 0.461, 9.382], [4.85, 3.106, 9.227], [8.712, 2.057, 9.507], [5.6, 0.893, 13.076], [5.295, 6.881, 6.475], [7.887, 5.745, 17.424], [7.976, 0.134, 22.505], [7.648, 8.884, 20.692], [4.442, 5.159, 18.592], [4.058, 6.872, 13.704], [0.762, 1.604, 16.566], [10.417, 0.139, 22.454], [5.12, 8.89, 20.495], [0.958, 7.143, 18.782], [3.405, 4.291, 15.744], [1.286, 3.634, 20.98], [2.726, 3.633, 22.507], [5.167, 7.139, 22.454], [9.122, 5.384, 22.08], [8.903, 7.13, 18.904], [7.976, 3.634, 22.509], [2.399, 1.884, 20.693], [9.992, 8.891, 18.358], [7.161, 3.803, 16.95], [3.602, 8.318, 12.378], [2.489, 0.441, 17.064], [3.684, 3.488, 19.121], [2.726, 0.133, 22.506], [8.971, 3.525, 17.911], [6.276, 0.038, 18.862], [1.058, 0.099, 18.612], [7.648, 1.885, 20.693], [3.871, 5.383, 22.082], [3.872, 8.882, 22.08], [6.536, 3.636, 20.982], [9.471, 7.402, 14.719], [10.041, 5.304, 18.352], [2.211, 7.128, 17.108], [2.398, 8.884, 20.692], [5.001, 5.076, 14.243], [3.791, 7.15, 18.482], [6.461, 7.162, 18.787], [8.977, 1.386, 16.317], [0.736, 3.668, 18.855], [6.42, 1.904, 17.011], [3.473, 2.188, 16.82], [3.765, 0.29, 18.591], [4.862, 2.052, 18.416], [1.285, 0.134, 20.981], [9.122, 1.885, 22.082], [10.417, 3.639, 22.451], [10.371, 1.891, 20.496], [0.491, 8.333, 16.433], [7.977, 7.134, 22.506], [1.286, 7.134, 20.978], [9.122, 8.884, 22.081], [2.726, 7.133, 22.505], [10.37, 8.893, 20.495], [10.37, 5.393, 20.495], [4.737, 8.967, 18.392], [7.032, 3.917, 14.923], [8.512, 8.859, 17.015], [7.487, 0.094, 17.198], [2.398, 5.383, 20.692], [10.177, 1.922, 18.363], [6.536, 7.134, 20.981], [10.561, 6.067, 16.483], [6.535, 0.134, 20.98], [2.662, 5.131, 17.385], [7.649, 5.383, 20.694], [10.417, 7.139, 22.451], [6.266, 3.727, 18.872], [3.871, 1.883, 22.082], [5.121, 1.89, 20.498], [5.166, 3.638, 22.453], [5.167, 0.136, 22.453], [5.12, 5.393, 20.497], [2.496, 2.92, 12.283], [8.979, 0.241, 18.655], [5.201, 8.184, 14.678], [3.06, 9.0, 16.977], [5.765, 3.962, 14.508], [7.684, 6.752, 18.327], [4.56, 0.022, 15.303], [5.867, 9.184, 16.753], [2.896, 6.398, 15.226], [2.422, 2.602, 13.596], [5.191, 4.573, 16.805], [1.885, 6.677, 11.648], [10.29, 7.267, 15.836], [5.516, 9.38, 15.352], [7.734, 8.121, 15.431], [6.814, 9.181, 12.31], [10.178, 1.488, 15.698], [4.892, 2.825, 14.618]]}, "run_times": ["melt and quench of 2 cells with the learned potential PET-MAD, 64 runs (162 atoms): 2,270 to 5,914 s each on 4 vCPUs (AMD EPYC, Intel Xeon).", "r²SCAN relaxation, 128 runs (162 atoms): 100 to 643 s each on 16 vCPUs (AMD EPYC, Intel Xeon).", "HSE06 single point, 4 runs (162 atoms): 391 to 588 s each on 16 vCPUs (AMD EPYC)."]}